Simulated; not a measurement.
{"formula": "C15H20N2O", "space_group": "Cc", "property": "band gap", "method": {"name": "HSE06, without phonons or spin–orbit coupling, but for the values that name the coupling", "program": "dft", "known_error": "In our tests on crystals of molecules or rare-gas atoms, HSE06's gap was 2 to 4.6 eV narrower than our G₀W₀'s and 3.8 narrower than one measured band gap, though 0.3 above one edge of absorption."}, "notes": ["Coordinates of k are in the reciprocal axes of the conventional cell."], "values": {"band_gap_eV": 4.33, "gap_type": "indirect, but nearly direct", "valence_top_at": "zone-boundary point k = (0, 1, 0)", "conduction_bottom_at": "Γ", "least_direct_gap_eV": 4.36, "least_direct_gap_at": "Γ", "band_gap_with_spin_orbit_eV": 4.33}, "structure": {"cell": {"a": 10.085, "b": 12.843, "c": 10.442, "beta": 108.7}, "sites": [["C", "4a", 0, 0.0066, 0], ["C", "4a", 0.0532, 0.0409, 0.1475], ["C", "4a", 0.0587, 0.4279, 0.4292], ["C", "4a", 0.0739, 0.4754, 0.5542], ["C", "4a", 0.1943, 0.095, 0.179], ["C", "4a", 0.1973, 0.4683, 0.0842], ["C", "4a", 0.197, 0.241, 0.6989], ["C", "4a", 0.2069, 0.1994, 0.8245], ["C", "4a", 0.2587, 0.1337, 0.3233], ["C", "4a", 0.3103, 0.2323, 0.6508], ["C", "4a", 0.3271, 0.1475, 0.8991], ["C", "4a", 0.3736, 0.4348, 0.9646], ["C", "4a", 0.4011, 0.1833, 0.3433], ["C", "4a", 0.431, 0.1798, 0.7252], ["C", "4a", 0.4401, 0.135, 0.8501], ["H", "4a", 0.018, 0.327, 0.1859], ["H", "4a", 0.0065, 0.4716, 0.6158], ["H", "4a", 0.0636, 0.0272, 0.7132], ["H", "4a", 0.0832, 0.0361, 0.476], ["H", "4a", 0.1029, 0.281, 0.6396], ["H", "4a", 0.1205, 0.2068, 0.8642], ["H", "4a", 0.1844, 0.1613, 0.1101], ["H", "4a", 0.1878, 0.19, 0.3464], ["H", "4a", 0.2213, 0.4215, 0.2642], ["H", "4a", 0.2677, 0.0402, 0.1568], ["H", "4a", 0.2697, 0.0688, 0.3941], ["H", "4a", 0.3038, 0.2668, 0.5542], ["H", "4a", 0.3325, 0.1146, 0.9959], ["H", "4a", 0.346, 0.408, 0.8601], ["H", "4a", 0.3908, 0.2493, 0.2747], ["H", "4a", 0.3958, 0.3662, 0.0299], ["H", "4a", 0.4501, 0.2111, 0.4467], ["H", "4a", 0.4732, 0.1269, 0.3227], ["H", "4a", 0.4759, 0.4255, 0.4329], ["H", "4a", 0.4773, 0.4071, 0.6699], ["O", "4a", 0.2628, 0.4079, 0.1874], ["N", "4a", 0.166, 0.4532, 0.3851], ["N", "4a", 0.2496, 0.4826, 0.9812]], "relaxed_in": "r²SCAN+rVV10", "starting_structure": "a measured one from the Crystallography Open Database"}, "ground_state": {"method": "r²SCAN+rVV10", "program": "dft", "energy_above_hull_meV_per_atom": 135, "band_gap_eV": 3.49, "magnetic_order": "none"}, "notes_on_the_results": {"notes": ["Spin–orbit coupling doesn't change the gap in r²SCAN on this structure, and so is taken not to change HSE06's.", "The remaining notes are on the crystal's structure and ground state.", "Its volume ends 5% smaller than in the measured structure from which it began. The calculation leaves out thermal and zero-point expansion."]}, "run_times": {"this_property": ["HSE06 single point with band energies (76 atoms, 12 k-points, bands at 4 k-points): 67 s on 16 vCPUs (AMD EPYC).", "r²SCAN single point, 2 runs (76 atoms): 10 s (18 k-points) and 33 s (84 k-points) on 16 vCPUs (AMD EPYC).", "r²SCAN single point with band energies, 2 runs (76 atoms, 18 k-points): 24 s (bands at 25 k-points) and 40 s (bands at 53 k-points) on 16 vCPUs (AMD EPYC).", "r²SCAN+SOC single point with band energies (76 atoms, 18 k-points, with a search for the band edges over many further k-points): 97 s on 16 vCPUs (AMD EPYC).", "Together these used 72 vCPU-minutes.", "Of these, the runs added for a study of the band edges with spin–orbit coupling (methods run: r²SCAN, r²SCAN+SOC) used 54 vCPU-minutes.", "A calculation may also rest on runs that weren't added for it."]}}